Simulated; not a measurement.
{"property": "hyperfine couplings of a paramagnetic defect, as ESR and ENDOR would see them", "host": "θ-Al₂O₃", "formula": "Al2O3", "defect": "Hf on a site of Al next to Si on a site of Al", "symbol": "Hf_Al–Si_Al", "charge": -1, "spin_S": "1/2", "lies_on": "site 1 of Al's 2 kinds (4 O at a mean 1.77 Å in the crystal) and site 2 of Al's 2 kinds (6 O at a mean 1.93 Å in the crystal)", "method": "Every coupling is calculated by DFT, and not measured, in the plane-wave PAW program VASP 6.6.1 (a patched build), with the tensors as in Szász, Hornos, Marsman and Gali (Phys. Rev. B 88, 075202). Each is under its method's name: the screened hybrid HSE06; DD-PBE0, an unscreened hybrid with a share of 1/ε∞ = 0.332 of exact exchange (with ε∞ from r²SCAN in our DFT code); the meta-GGA r²SCAN; or the GGA PBEsol. With less exact exchange a trapped carrier tends to spread further. The cell has 190 sites, on r²SCAN's lattice from our DFT code, with the Γ point alone, a cutoff of 400 eV and the PAW files Al_GW, Hf_sv, O and Si_GW. The starting structure and the spin came from an earlier search over sites, shapes and spins, in r²SCAN and HSE06 in our DFT code. HSE06 relaxed it at that spin, aiming at forces under 0.05 eV/Å. Each method was then made self-consistent at that one structure and spin, from HSE06's orbitals. The contact term includes VASP's perturbative term for the core's polarisation at O, which VASP finds with a GGA's potential in every method. It leaves out the frozen core's polarisation at Al, Hf and Si. No quadrupole coupling is given for Hf, as the field gradient there depends too much on the PAW file or on spin–orbit coupling. The calculation is scalar-relativistic, with no spin–orbit coupling, and so has no g shift and no orbital term. It has no vibrations either. Nuclear spins, moments and abundances are from EasySpin's table, after Stone (IAEA INDC(NDS)-0658 and 0650).", "lab_check": "Couplings of a host's own d metal, or of a guest like it, with spin in its d shell are hardly checked, and may be as poor as those of other transition metals. For transition-metal guests' own nuclei, the method missed its check against 28 measured couplings: HSE06's median error in a coupling's size was 39%, with 8 within 30%. DD-PBE0's was 39%, r²SCAN's 51% and PBEsol's 48%. Even the 16 d³ and d⁵ ions of V to Fe, which have little orbital moment, were all too small in size in HSE06, by 30 to 57%. The 5 d⁷ and d⁸ ions of Co, Ni and Cu, whose orbital term is left out, were all too large, by 15 to 216%. For nuclei other than transition-metal guests' own, the method passed its check against 73 measured couplings of 45 centres: HSE06's median error in a coupling's size was 7%, with 65 within 30%. DD-PBE0's was 7%, r²SCAN's 10% and PBEsol's 19%. HSE06's median error in 16 measured quadrupole couplings' sizes was 8%, and 58 of 71 centres had the point group of their source's model. Signs weren't checked, and many of the measured values were read from abstracts or from others' tables. Another 8 measured centres have no finished calculation.", "known_error": "In tests in HSE06 on a few centres, the largest coupling of the atom with the most spin changed by up to 7% in a cell twice as large (5 centres, in SiC, AlN, Si₃N₄ and HfO₂), by up to 3% with a higher cutoff and finer grids (9 centres), and by under 1% when relaxed further (10). In the first two of those tests, weaker couplings changed by up to 11% and 6%. All of those were at the Γ point. For five more centres in smaller cells of InGaZnO₄, In₂O₃ and ZnO, three of them at a mean-value point, the higher cutoff and finer grids changed none by over 4%. In narrower gaps the spin reaches further, and the errors are larger: for Se⁺ in Si, in PBEsol, 512 sites on a mesh changed the nearest Si's coupling by about 20%, and a weaker one by over a factor of two. Each PAW file was tested on a few small radicals or free ions, against all-electron X2C in PySCF in the same functional, with the coupling's operator by our own code. Each isotope below has VASP's error in a for the worst test with s-like spin, and for the worst with pure p or d spin, whose a comes from polarisation alone, where there was such a test. Those errors are percentages of the all-electron HSE06 value, and a positive one lies on the side away from zero. With p or d spin, much of r²SCAN's and PBEsol's difference from HSE06 in a is this error in the core's treatment, so b and the atoms' spins compare the functionals more fairly. The field gradients weren't tested in that way. Quadrupole couplings of B, Zn, Ga, Ge and In may be somewhat off. Searching 61 defects again, with three times the random moves, found a lower state at 7 of their 183 stable charges (4%).", "definitions": "Couplings are for H = S·A·I, with the state's whole spin S, and include the sign of the isotope's magnetic moment. The isotropic part a is the contact term. The axial part b is half of the dipolar principal value of largest size, so an axial tensor has a + 2b along its axis and a − b across it. At g = 2, 28.0 MHz splits a line by 1 mT. Vzz is the electric field gradient's principal value of largest size, and η is |Vxx − Vyy|/|Vzz|. In the methods other than HSE06, b and Vzz are from the principal values whose axes lie nearest to HSE06's. An atom's spin is the net spin, in electrons, of all the space that is nearer to it than to any other atom, so a vacancy's is shared among its neighbours. The parts by angular momentum are those within its PAW sphere, which misses much of a diffuse orbital and can take in some of a neighbour's. Places are in Å from the defect's middle. They and the axes are in the Cartesian frame of the primitive cell below. A small v is a vacancy.", "notes": ["Spin lies in the d shell of Hf. Except in high-spin d⁵ and octahedral d³, the missing orbital term can change its couplings by up to a factor of three, or even their sign.", "The quadrupole coupling of Al may be somewhat too small, through its PAW file."], "structure_in_HSE06": {"in_words": "One Hf lies 0.46 Å from a 6-fold site of Al, with 6 O at 2.03 to 2.35 Å and 1 Si at 2.63 Å. One Si lies on a 4-fold site of Al, with 4 O at 1.68 to 2.11 Å. Those two atoms are 2.63 Å apart.", "atoms_as_element_x_y_z_spin": ["Hf 1.29 0.00 -0.29 0.31", "Si -1.29 0.00 0.29 0.01", "O -1.49 0.00 1.96 0.02", "O -2.29 1.34 -0.17 0.00", "O -2.30 -1.34 -0.17 0.00", "O 1.36 1.82 0.63 0.07", "O 1.36 -1.81 0.64 0.07", "O -0.32 0.00 -1.60 0.02", "O 3.51 0.00 -0.12 0.01", "O 1.78 -1.56 -1.95 0.00", "O 1.78 1.57 -1.96 0.00"]}, "spin_on_all_atoms_by_element": {"HSE06": {"Al": 0.36, "Hf": 0.31, "O": 0.33, "Si": 0.01}, "DD-PBE0": {"Al": 0.36, "Hf": 0.31, "O": 0.33, "Si": 0.01}, "r²SCAN": {"Al": 0.35, "Hf": 0.3, "O": 0.33, "Si": 0.01}, "PBEsol": {"Al": 0.35, "Hf": 0.29, "O": 0.34, "Si": 0.02}}, "isotopes": {"¹⁷⁷Hf": {"I": "7/2", "γ/2π_MHz/T": 1.728, "Q_barn": 3.37, "natural_abundance_percent": 18.6, "tests_on_radicals": {"with pure d spin": "none", "with s-like spin": {"all_electron_a_in_HSE06_MHz": 511, "VASP's_error_percent": {"HSE06": 10, "r²SCAN": 10, "PBEsol": 12}}, "VASP's_error_in_b_in_HSE06_percent": -7}}, "²⁹Si": {"I": "1/2", "γ/2π_MHz/T": -8.465, "natural_abundance_percent": 4.6832, "tests_on_radicals": {"with s-like spin": {"all_electron_a_in_HSE06_MHz": -416, "VASP's_error_percent": {"HSE06": 1, "r²SCAN": -5, "PBEsol": 2}}, "with pure p spin": {"all_electron_a_in_HSE06_MHz": -145, "VASP's_error_percent": {"HSE06": 3, "r²SCAN": -15, "PBEsol": 8}}, "VASP's_error_in_b_in_HSE06_percent": -1}}, "¹⁷O": {"I": "5/2", "γ/2π_MHz/T": -5.774, "Q_barn": -0.0256, "natural_abundance_percent": 0.038, "tests_on_radicals": {"with s-like spin": {"all_electron_a_in_HSE06_MHz": -275, "VASP's_error_percent": {"HSE06": 3, "r²SCAN": 15, "PBEsol": 6}}, "with pure p spin": {"all_electron_a_in_HSE06_MHz": -58.8, "VASP's_error_percent": {"HSE06": 5, "r²SCAN": 69, "PBEsol": 19}}, "VASP's_error_in_b_in_HSE06_percent": 2}}, "²⁷Al": {"I": "5/2", "γ/2π_MHz/T": 11.103, "Q_barn": 0.1466, "natural_abundance_percent": 100.0, "tests_on_radicals": {"with s-like spin": {"all_electron_a_in_HSE06_MHz": 640, "VASP's_error_percent": {"HSE06": -1, "r²SCAN": -5, "PBEsol": 0}}, "with pure p spin": {"all_electron_a_in_HSE06_MHz": -118, "VASP's_error_percent": {"HSE06": 4, "r²SCAN": 11, "PBEsol": -4}}, "VASP's_error_in_b_in_HSE06_percent": 0}}}, "about_the_shells": "No symmetry was imposed on the runs. The approximate point group has those of the crystal's operations that keep the nearby atoms within 0.07 Å (0.2 Å in a flexible network, if its bonds match), and the main spins and their couplings within 15%, in HSE06 or on a mesh if one was run. Spins and tensors are averaged over it, since the supercell and its k-point often have less symmetry than the defect. Where they split like nuclei by more than that, the group found is too low. A shell is the nuclei of one element that lie about as far from the defect's middle and whose principal values match within about 5% of the largest, by symmetry or by chance. Its values are their mean, and its place, neighbours and axis are those of one of them. Only the defect's own atoms, those with the most spin and the most strongly coupled are given, and none that lies nearly as close to the defect's image in the next cell. The values are for one frozen structure, whose spin can be gathered on fewer atoms than ESR finds. A real centre that hops or tunnels between like distortions shows their average, and one on another of the host's sites may differ.", "approximate_point_group": "Cs", "shells": [{"nucleus": "¹⁷⁷Hf", "count": 1, "role": "the defect's own and the one with the most spin in HSE06", "place_Å": "1.29 0.00 -0.29", "neighbours": "6 O at 2.03 to 2.35 Å", "spin_on_each_atom": {"HSE06": 0.306, "DD-PBE0": 0.308, "r²SCAN": 0.299, "PBEsol": 0.288}, "spin_in_its_sphere_in_HSE06": {"s": 0.003, "p": 0.007, "d": 0.221}, "isotropic_a_MHz": {"HSE06": 55.0, "DD-PBE0": 54.4, "r²SCAN": 52.2}, "axial_b_MHz": {"HSE06": 11.7, "DD-PBE0": 11.8, "r²SCAN": 10.5, "PBEsol": 11.9}, "principal_values_in_HSE06_MHz": [78.4, 44.3, 42.3], "axis_of_b_in_HSE06": "0.23 0.00 0.97"}, {"nucleus": "²⁹Si", "count": 1, "role": "the defect's own", "place_Å": "-1.29 0.00 0.29", "from_the_nearest_atom_with_the_most_spin_Å": 2.63, "neighbours": "4 O at 1.68 to 2.11 Å", "spin_on_each_atom": {"HSE06": 0.01, "DD-PBE0": 0.009, "r²SCAN": 0.013, "PBEsol": 0.018}, "spin_in_its_sphere_in_HSE06": {"s": 0.002, "p": 0.001}, "isotropic_a_MHz": {"HSE06": -16.0, "DD-PBE0": -13.8, "r²SCAN": -34.8, "PBEsol": -32.7}, "axial_b_MHz": {"HSE06": -1.04, "DD-PBE0": -0.98, "r²SCAN": -1.48, "PBEsol": -1.74}, "principal_values_in_HSE06_MHz": [-18.1, -15.0, -14.9], "axis_of_b_in_HSE06": "0.96 0.00 -0.26"}, {"nucleus": "¹⁷O", "count": 1, "place_Å": "2.78 0.00 2.67", "from_the_nearest_atom_with_the_most_spin_Å": 3.31, "neighbours": "3 Al at 1.78 to 1.82 Å", "spin_on_each_atom": {"HSE06": 0.083, "DD-PBE0": 0.083, "r²SCAN": 0.085, "PBEsol": 0.081}, "spin_in_its_sphere_in_HSE06": {"s": 0.011, "p": 0.046}, "isotropic_a_MHz": {"HSE06": -106, "DD-PBE0": -107, "r²SCAN": -110, "PBEsol": -105}, "core's_part_of_a_in_HSE06_MHz": 6.63, "axial_b_MHz": {"HSE06": -10.6, "DD-PBE0": -10.7, "r²SCAN": -11.1, "PBEsol": -10.0}, "principal_values_in_HSE06_MHz": [-127, -95.5, -94.6], "axis_of_b_in_HSE06": "0.75 0.00 0.66", "quadrupole_coupling_eQVzz/h_MHz": {"HSE06": 3.45, "DD-PBE0": 3.46, "r²SCAN": 3.3, "PBEsol": 3.21}, "η_in_HSE06": 0.2}, {"nucleus": "²⁷Al", "count": 2, "place_Å": "1.72 -1.39 2.31", "from_the_nearest_atom_with_the_most_spin_Å": 2.98, "neighbours": "4 O at 1.76 to 1.81 Å", "spin_on_each_atom": {"HSE06": 0.162, "DD-PBE0": 0.162, "r²SCAN": 0.159, "PBEsol": 0.154}, "spin_in_its_sphere_in_HSE06": {"s": 0.007, "p": 0.021, "d": 0.016}, "isotropic_a_MHz": {"HSE06": 65.3, "DD-PBE0": 62.5, "r²SCAN": 67.9, "PBEsol": 80.2}, "axial_b_MHz": {"HSE06": 11.3, "DD-PBE0": 11.3, "r²SCAN": 11.2, "PBEsol": 10.8}, "principal_values_in_HSE06_MHz": [87.8, 54.5, 53.6], "axis_of_b_in_HSE06": "-0.44 0.85 -0.29", "quadrupole_coupling_eQVzz/h_MHz": {"HSE06": -5.55, "DD-PBE0": -5.58, "r²SCAN": -5.25, "PBEsol": -5.45}, "η_in_HSE06": 0.71}, {"nucleus": "²⁷Al", "count": 2, "place_Å": "1.69 -3.03 -0.62", "from_the_nearest_atom_with_the_most_spin_Å": 3.08, "neighbours": "6 O at 1.78 to 1.98 Å", "spin_on_each_atom": {"HSE06": 0.008, "DD-PBE0": 0.008, "r²SCAN": 0.008, "PBEsol": 0.009}, "spin_in_its_sphere_in_HSE06": {"s": 0.005, "p": 0.003, "d": 0.001}, "isotropic_a_MHz": {"HSE06": 45.5, "DD-PBE0": 43.2, "r²SCAN": 46.8, "PBEsol": 55.4}, "axial_b_MHz": {"HSE06": 1.73, "DD-PBE0": 1.74, "r²SCAN": 1.74, "PBEsol": 1.62}, "principal_values_in_HSE06_MHz": [48.9, 43.8, 43.7], "axis_of_b_in_HSE06": "-0.22 0.76 0.61", "quadrupole_coupling_eQVzz/h_MHz": {"HSE06": -5.78, "DD-PBE0": -5.87, "r²SCAN": -5.56, "PBEsol": -5.46}, "η_in_HSE06": 0.2}, {"nucleus": "²⁷Al", "count": 1, "place_Å": "4.58 -0.01 2.92", "from_the_nearest_atom_with_the_most_spin_Å": 4.59, "neighbours": "6 O at 1.82 to 2.03 Å", "spin_on_each_atom": {"HSE06": 0.009, "DD-PBE0": 0.009, "r²SCAN": 0.009, "PBEsol": 0.011}, "spin_in_its_sphere_in_HSE06": {"s": 0.004, "p": 0.004, "d": 0.001}, "isotropic_a_MHz": {"HSE06": 42.1, "DD-PBE0": 39.3, "r²SCAN": 44.7, "PBEsol": 54.0}, "axial_b_MHz": {"HSE06": 1.93, "DD-PBE0": 1.92, "r²SCAN": 1.98, "PBEsol": 1.91}, "principal_values_in_HSE06_MHz": [46.0, 40.3, 40.1], "axis_of_b_in_HSE06": "1.00 0.00 -0.07", "quadrupole_coupling_eQVzz/h_MHz": {"HSE06": -5.74, "DD-PBE0": -5.79, "r²SCAN": -5.55, "PBEsol": -5.54}, "η_in_HSE06": 0.79}, {"nucleus": "¹⁷O", "count": 2, "place_Å": "1.36 -1.81 0.64", "from_the_nearest_atom_with_the_most_spin_Å": 2.04, "neighbours": "2 Al at 1.76 to 1.78 Å and 1 Hf at 2.04 Å", "spin_on_each_atom": {"HSE06": 0.067, "DD-PBE0": 0.068, "r²SCAN": 0.067, "PBEsol": 0.065}, "spin_in_its_sphere_in_HSE06": {"s": 0.003, "p": 0.029}, "isotropic_a_MHz": {"HSE06": -29.4, "DD-PBE0": -30.5, "r²SCAN": -34.3, "PBEsol": -25.6}, "core's_part_of_a_in_HSE06_MHz": 4.92, "axial_b_MHz": {"HSE06": -7.64, "DD-PBE0": -7.73, "r²SCAN": -7.81, "PBEsol": -7.22}, "principal_values_in_HSE06_MHz": [-44.7, -21.8, -21.7], "axis_of_b_in_HSE06": "0.03 0.58 0.81", "quadrupole_coupling_eQVzz/h_MHz": {"HSE06": -1.79, "DD-PBE0": -1.8, "r²SCAN": -1.67, "PBEsol": -1.62}, "η_in_HSE06": 0.7}, {"nucleus": "¹⁷O", "count": 2, "place_Å": "0.42 -1.45 3.57", "from_the_nearest_atom_with_the_most_spin_Å": 4.21, "neighbours": "4 Al at 1.81 to 1.99 Å", "spin_on_each_atom": {"HSE06": 0.019, "DD-PBE0": 0.019, "r²SCAN": 0.019, "PBEsol": 0.02}, "spin_in_its_sphere_in_HSE06": {"s": 0.002, "p": 0.007}, "isotropic_a_MHz": {"HSE06": -20.3, "DD-PBE0": -19.7, "r²SCAN": -21.8, "PBEsol": -23.9}, "core's_part_of_a_in_HSE06_MHz": 0.98, "axial_b_MHz": {"HSE06": -1.9, "DD-PBE0": -1.93, "r²SCAN": -2.13, "PBEsol": -1.81}, "principal_values_in_HSE06_MHz": [-24.1, -18.5, -18.4], "axis_of_b_in_HSE06": "-0.29 -0.58 0.76", "quadrupole_coupling_eQVzz/h_MHz": {"HSE06": -0.92, "DD-PBE0": -0.92, "r²SCAN": -0.84, "PBEsol": -0.85}, "η_in_HSE06": 0.19}], "agreement_between_methods": {"about": "Each is against HSE06. The overlap is 1 − Σ|s − s′|/Σ(|s| + |s′|) over all atoms, and is 1 where their spins are the same. The counts and the mean are over the shells above that have a principal value of 5 MHz or more in HSE06, and the mean is of the changes' sizes, in the principal value whose axis lies nearest to that of HSE06's largest.", "DD-PBE0": {"overlap_of_the_atoms'_spins": 0.99, "shells_with_the_same_sign_of_a": "8 of 8", "same_strongest_shell": true, "mean_change_in_the_largest_principal_value_percent": 4}, "r²SCAN": {"overlap_of_the_atoms'_spins": 0.99, "shells_with_the_same_sign_of_a": "8 of 8", "same_strongest_shell": true, "mean_change_in_the_largest_principal_value_percent": 19}, "PBEsol": {"overlap_of_the_atoms'_spins": 0.96, "shells_with_the_same_sign_of_a": "8 of 8", "same_strongest_shell": true, "mean_change_in_the_largest_principal_value_percent": 24}}, "host_crystal": {"space_group": "C2/m", "primitive_cell_Å": ["0.0000 2.9100 0.0000", "-1.3533 0.0000 5.4554", "5.9045 -1.4550 -0.0128"], "supercell_matrix": [[4, -1, 0], [1, -1, -2], [3, 2, 1]], "nearest_image_Å": 12.9}, "run_times": ["a rough start in PBEsol or PBEsol+U, an HSE06 relaxation, and the couplings in HSE06 and then in the three other methods, in VASP (190 atoms): 6,382 s on 16 vCPUs (AMD EPYC)."]}